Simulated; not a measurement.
{"formula": "Ce2TiPdAs2O2", "space_group": "P-4m2", "property": "band gap", "method": {"name": "HSE06, without phonons or spin–orbit coupling", "program": "dft", "known_error": "We have no test on such magnets, and in our tests on 44 magnetic insulators of 3d metals HSE06 missed the measured gap by 0.7 eV on average."}, "notes": ["Whether the gap is direct is judged in the zone of the magnetic cell, which is twice as large as the crystal's primitive cell and folds its bands.", "The remaining notes are on the crystal's structure and ground state.", "r²SCAN leaves the 4f electron of trivalent Ce at the Fermi level, which can make an insulator a metal. A partly filled 4f shell has several states in r²SCAN, and a calculation can end in one that is up to 0.1 eV per atom above the lowest.", "r²SCAN can give a metal moments that are too large, or that the real one lacks, and can choose the wrong order."], "caution": "The crystal's structure or ground state is in some doubt; see the notes after the results.", "structure": {"cell": {"a": 4.075, "c": 8.836}, "sites": [["Ce", "2g", 0, 0.5, 0.3658], ["Ti", "1a", 0, 0, 0], ["Pd", "1b", 0.5, 0.5, 0], ["As", "2g", 0, 0.5, 0.8279], ["O", "1c", 0.5, 0.5, 0.5], ["O", "1d", 0, 0, 0.5]], "relaxed_in": "r²SCAN", "starting_structure": "a calculated one from the Open Quantum Materials Database"}, "values": {"band_gap_eV": 0.63, "gap_type": "indirect, but nearly direct", "least_direct_gap_eV": 0.64, "sizes_of_the_largest_moments_within_atomic_spheres_μB": {"Ce": 0.92}}, "ground_state": {"method": "r²SCAN", "program": "dft", "energy_above_hull_meV_per_atom": 0, "band_gap_eV": 0.0, "magnetic_order": "antiferromagnetic", "kind_of_order_is_decided_in_this_method": false}, "notes_on_the_results": {"notes": ["The structure was relaxed as a metal's, since r²SCAN leaves it no gap.", "The remaining notes are on the crystal's structure and ground state.", "The magnetic order is undecided, since the states that were compared may fill their orbitals differently."]}, "run_times": {"this_property": ["HSE06 single point with band energies, 2 runs (16 atoms, 75 k-points, spin-polarised): 30 min (bands at 7 k-points) and 34 min (bands at 9 k-points) on 16 vCPUs (Intel Xeon).", "HSE06 single point with band energies (16 atoms, 75 k-points, bands at 9 k-points, spin-polarised): 11 min on 32 vCPUs (Intel Xeon).", "PBEsol+U single point, 2 runs (16 atoms, 8 k-points, spin-polarised): 68 to 92 s each on 4 vCPUs (Intel Xeon).", "PBEsol+U search for the lowest filling of the orbitals (16 atoms, 8 k-points, spin-polarised, light settings): 12 min on 4 vCPUs (Intel Xeon).", "Together these used 24 vCPU-hours."]}}